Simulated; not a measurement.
{"formula": "KAs4O6Br", "space_group": "P6/mmm", "property": "core-level binding energy in X-ray photoemission", "of": {"line": "As 3d5/2"}, "method": {"name": "HSE06 without the valence electrons' spin–orbit coupling, with a core electron taken out of one atom in a supercell of 36 atoms, and the valence electrons relaxed (ΔSCF)", "program": "dft", "known_error": "In our tests without moments, this calculation in HSE06 put 15 measured lines of elements past Ti too low by 0.4 to 2.8 eV, so only differences between one element's crystals should be set against measurements."}, "notes": ["The hole leaves the supercell charged. The DFT code adds 0.64 eV for its periodic images, with the electrons' permittivity of 2.9 to 4.2 that it gives in r²SCAN.", "Counted from the valence band's top, an energy tells as much of that top as of the atom's charge, and a spectrum that is counted from the Fermi level would lie higher.", "The energies are the calculation's own, with no measured line to set their scale. In the supercell, the DFT code's search for a lower state of the electrons was off. Satellites, vibrations and surfaces are left out.", "The remaining notes are on the crystal's structure and ground state.", "The gap in r²SCAN+rVV10 is typically 20 to 30% too narrow, by our tests."], "structure": {"cell": {"a": 5.252, "c": 8.805}, "sites": [["K", "1a", 0, 0, 0], ["As", "4h", "1/3", "2/3", 0.2908], ["O", "6i", 0.5, 0, 0.1799], ["Br", "1b", 0, 0, 0.5]], "relaxed_in": "r²SCAN+rVV10", "starting_structure": "a measured one from the Crystallography Open Database"}, "values": {"binding_energy_from_the_valence_band_top_eV": 42.13, "counted_from": "the valence band's top"}, "ground_state": {"method": "r²SCAN+rVV10", "program": "dft", "energy_above_hull_meV_per_atom": 0, "magnetic_order": "none"}, "notes_on_the_results": {"notes": ["The same calculation in plain r²SCAN gives 43.36 eV. Part of that difference is the core's own, and alike in all of the element's crystals."]}, "run_times": {"this_property": ["HSE06 single point (12 atoms, 24 k-points): 8 s on 16 vCPUs (AMD EPYC).", "r²SCAN DFPT permittivity and Born charges with their ground state (12 atoms, 75 k-points, further k-points of its own for the field's response): 12 s on 16 vCPUs (AMD EPYC).", "pydefect, image-charge correction: 3 s on 4 vCPUs (AMD EPYC).", "HSE06 ΔSCF core-level binding energy from a ground state and a spin-polarised core-hole run (36 atoms, 2×2×2 k-mesh): 5.8 min on 16 vCPUs (AMD EPYC).", "r²SCAN+rVV10 single point (12 atoms, 24 k-points): 6 s on 4 vCPUs (AMD EPYC).", "r²SCAN single point (12 atoms, 24 k-points): 5 s on 4 vCPUs (AMD EPYC).", "r²SCAN ΔSCF core-level binding energy from a ground state and a spin-polarised core-hole run (36 atoms, 2×2×2 k-mesh): 20 s on 16 vCPUs (AMD EPYC).", "Together these used 1.7 vCPU-hours."]}}